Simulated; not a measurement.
{"formula": "ErPtGa", "space_group": "Pnma", "property": "Bader charges", "method": {"name": "r²SCAN, with Bader's analysis of the density", "program": "our DFT code", "known_error": "In our tests on ten compounds of lanthanides with 4f in the core, our DFT code's charge on the lanthanide was 0.03 to 0.08 e higher than VASP's, and no other element's differed by more."}, "notes": ["A Bader charge is not an oxidation state: in a salt it's usually smaller, and in an alloy it also counts how the atoms share the space.", "Our own script averages the atoms' charges, and gives any maximum of the density on a bond between two like atoms of a non-metal or metalloid to those atoms.", "Electrons between the atoms, as in an electride, count as an atom's unless the density has a maximum there.", "The values leave out spin–orbit coupling.", "The remaining notes are on the crystal's structure and ground state.", "Er is calculated as trivalent, with its 4f electrons held in the core, so their moment and levels are left out. Its PAW file is pslibrary's, regenerated with an added f projector that was set by agreement with VASP.", "The ground state's values with spin–orbit coupling are our DFT code's without it, plus the changes that VASP finds in r²SCAN, since our DFT code can't add it with our PAW files that hold 4f electrons in the core."], "caution": "The crystal's structure or ground state is in some doubt; see the notes after the results.", "structure": {"cell": {"a": 6.809, "b": 4.388, "c": 7.596}, "sites": [["Er", "4c", 0.0141, 0.25, 0.1995], ["Pt", "4c", 0.2754, 0.25, 0.9027], ["Ga", "4c", 0.1737, 0.25, 0.5758]], "relaxed_in": "r²SCAN", "starting_structure": "a calculated one from the Materials Project"}, "values": {"mean_charges_e": {"Er": 1.67, "Pt": -1.79, "Ga": 0.12}, "mean_basin_volumes_Å3": {"Er": 15.2, "Pt": 26.1, "Ga": 15.5}}, "ground_state": {"method": "r²SCAN", "program": "our DFT code", "energy_above_hull_meV_per_atom": 0, "magnetic_order_without_4f_moments": "none"}, "notes_on_the_results": {"notes": ["The remaining notes are on the crystal's structure and ground state.", "Learned potentials relaxed some other structures of this formula and put them higher, and DFT didn't calculate them, so one may still be lower."]}, "run_times": {"this_property": ["Our DFT code, r²SCAN single point with Bader charges (12 atoms, 400 k-points): 18 s on 16 vCPUs (AMD EPYC)."]}}